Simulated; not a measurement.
{"formula": "CuV2O6", "space_group": "P-1", "property": "Raman spectrum", "method": {"name": "harmonic modes at Γ, from force constants by displacements in r²SCAN, and Raman tensors by perturbation theory in PBEsol, with Placzek's formula for a powder's areas at 532 nm and 300 K, off resonance", "program": "The DFT code, with our own scripts for the modes, their symmetries and their areas", "known_error": "In our tests on 11 magnets with a gap, ten of them with a U, half of 62 measured Raman lines were met within 1.2%, and nine in ten within 3.8%."}, "notes": ["Strongest means of largest area. Widths aren't calculated, and a narrow line may stand taller.", "At third order the DFT code takes a magnet only in a GGA without a U, whose gap is usually far too narrow, and the response may then be several times too large. So the lines' areas, the permittivity and any longitudinal frequency are unsettled, and nothing that rests on them counts as a value.", "Scattering by magnons is left out.", "The remaining notes are on the crystal's structure and ground state.", "r²SCAN can choose the wrong magnetic order, or give one to a crystal that really has none."], "caution": "Some of these results are doubtful; see the notes after them.", "values": {"lines_allowed_by_symmetry": 12, "strongest_line_cm-1": null, "strongest_line_percent_of_area": null, "strongest_line_efficiency_1e-9_per_cm_per_sr": null, "total_efficiency_1e-9_per_cm_per_sr": null, "lines": [{"frequency_cm-1": 104, "symmetry": "Ag", "area_percent_of_strongest": null, "kinetic_energy_and_motion": "O 67%, V 33%"}, {"frequency_cm-1": 176, "symmetry": "Ag", "area_percent_of_strongest": null, "kinetic_energy_and_motion": "O 93%"}, {"frequency_cm-1": 189, "symmetry": "Ag", "area_percent_of_strongest": null, "kinetic_energy_and_motion": "V 77%, O 23%"}, {"frequency_cm-1": 255, "symmetry": "Ag", "area_percent_of_strongest": null, "kinetic_energy_and_motion": "O 75%, V 25%"}, {"frequency_cm-1": 284, "symmetry": "Ag", "area_percent_of_strongest": null, "kinetic_energy_and_motion": "O 78%, V 22%"}, {"frequency_cm-1": 314, "symmetry": "Ag", "area_percent_of_strongest": null, "kinetic_energy_and_motion": "O 77%, V 23%"}, {"frequency_cm-1": 371, "symmetry": "Ag", "area_percent_of_strongest": null, "kinetic_energy_and_motion": "O 74%, V 26%"}, {"frequency_cm-1": 441, "symmetry": "Ag", "area_percent_of_strongest": null, "kinetic_energy_and_motion": "O 65%, V 35%"}, {"frequency_cm-1": 549, "symmetry": "Ag", "area_percent_of_strongest": null, "kinetic_energy_and_motion": "O 100%"}, {"frequency_cm-1": 756, "symmetry": "Ag", "area_percent_of_strongest": null, "kinetic_energy_and_motion": "O 98%; stretches V–O"}, {"frequency_cm-1": 843, "symmetry": "Ag", "area_percent_of_strongest": null, "kinetic_energy_and_motion": "O 68%, V 32%; stretches V–O"}, {"frequency_cm-1": 959, "symmetry": "Ag", "area_percent_of_strongest": null, "kinetic_energy_and_motion": "O 82%, V 18%; stretches V–O"}], "optical_modes_by_where_symmetry_allows_them": {"Raman": "12Ag", "infrared": "12Au"}, "mean_electronic_permittivity_in_PBEsol": null}, "structure": {"cell": {"a": 3.592, "b": 4.904, "c": 6.68, "alpha": 77.59, "beta": 86.51, "gamma": 73.87}, "sites": [["Cu", "1a", 0, 0, 0], ["V", "2i", 0.2122, 0.5481, 0.681], ["O", "2i", 0.0808, 0.8652, 0.752], ["O", "2i", 0.2856, 0.2826, 0.8877], ["O", "2i", 0.2734, 0.4686, 0.3986]], "relaxed_in": "r²SCAN", "starting_structure": "a calculated one from the Materials Project"}, "ground_state": {"method": "r²SCAN", "program": "dft", "energy_above_hull_meV_per_atom": 0, "magnetic_order": "ferromagnetic", "kind_of_order_is_decided_in_this_method": false}, "notes_on_the_results": {"notes": ["By the unsettled areas, the line of largest area, at 959 cm⁻¹ and of symmetry Ag, has an efficiency of 2999 × 10⁻⁹ per cm and steradian, and 30% of the area of all the lines. Together, they have 10158 in the same unit.", "With a least direct gap of only 1.11 eV in PBEsol, the Raman strengths are rough, and in our test a gap of 1.2 eV gave ZnO the wrong strongest line. They grow fast as a gap narrows, so any error in the gap shows in them, and a laser of 2.33 eV that is near the real gap, or above it, gives other strengths, by resonance.", "A separate calculation of its harmonic spectrum, by frozen waves, found no imaginary mode at its own wavevectors.", "The remaining notes are on the crystal's structure and ground state.", "The magnetic order is undecided, since the lowest states are too close to rank with confidence.", "The gap depends on the order: in r²SCAN and on the same k-points, another state, with opposed spins and no net moment, has a gap that is 0.07 eV wider.", "Without a U, the gap in r²SCAN of a compound with moments on an open d shell can be several times too narrow."]}, "run_times": {"this_property": ["r²SCAN finite-difference Γ-point phonons with their ground state (9 atoms, 140 k-points, spin-polarised): 5.7 min on 16 vCPUs (AMD EPYC).", "PBEsol single point (9 atoms, 105 k-points, spin-polarised): 11 s on 4 vCPUs (AMD EPYC).", "PBEsol single point (9 atoms, 378 k-points, spin-polarised): 8 s on 16 vCPUs (AMD EPYC).", "PBEsol DFPT Raman tensors and χ⁽²⁾ with their ground state (9 atoms, 140 k-points, 192-point k-mesh for the field's response in a reduced basis, spin-polarised): 12 min on 16 vCPUs (AMD EPYC).", "PBEsol single point with band energies, 2 runs (9 atoms, 378 k-points, spin-polarised): 9 s (bands at 52 k-points) and 25 s (bands at 557 k-points) on 16 vCPUs.", "Together these used 4.9 vCPU-hours."]}}